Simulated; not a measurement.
{"formula": "Ag4Br2Cl2F", "space_group": "C2/m", "property": "orbital make-up of the electronic states", "method": {"name": "r²SCAN+rVV10, with Löwdin's projections of the states", "program": "our DFT code", "known_error": "In our tests on 61 crystals, our DFT code and VASP agreed within 0.05 eV on a centre and 1 point on a share nine times in ten, but another choice of orbitals often changes a share by 10 to 60% of itself, and typically moves a centre by 0.1 eV, or by 0.3 for an early metal's d and 0.7 for a metal's p."}, "notes": ["Our DFT code projects the states on free atoms' orbitals, made orthogonal by Löwdin's method, and our own script averages over energy, so counts and shares are approximate.", "A shell's centre is the mean energy of the middle 80% of its filled states, over all its element's atoms, and its marks are the means around their 10% and 90% points. Its count includes its share of the bonds, so a formally empty shell has one too.", "What a shell has below the lowest energy that is counted, as in the 2s bands of N, O and F, is left out, so its count can be short.", "Energies are from the Fermi level, and states are counted down to −12 eV. A shell may have gaps between its marks, so its centre is a mean and needn't be a level. Weight in a distant band can pull a mark far out, and the centre too.", "Densities of states are of both spins, and are converged to about 5%, except beside narrow peaks and in dips. Those at the Fermi level are averaged over about 0.1 eV, so beside a steep edge they take in its tail.", "The rest of the states lies in shells that aren't named, such as most elements' outer s, or in no orbital, as between the atoms. Most metals' empty p shells aren't projected on, so their neighbours' counts and shares take in part of that weight.", "These states are calculated without spin–orbit coupling, which would split Br 4p.", "The remaining notes are on the crystal's structure and ground state.", "Without a U, r²SCAN+rVV10 can turn an insulating oxide or halide with moments into a metal.", "r²SCAN+rVV10 can give a metal moments that are too large, or that the real one lacks, and can choose the wrong order."], "caution": "The crystal's structure or ground state is in some doubt; see the notes after the results.", "values": {"filled_shells": {"Ag 4d": {"electrons_per_atom": 9.8, "centre_eV": -2.57, "lower_mark_eV": -4.3, "upper_mark_eV": -1.1}, "Br 4p": {"electrons_per_atom": 5.4, "centre_eV": -2.99, "lower_mark_eV": -4.8, "upper_mark_eV": -0.5}, "Cl 3p": {"electrons_per_atom": 5.5, "centre_eV": -3.12, "lower_mark_eV": -4.8, "upper_mark_eV": -0.7}, "F 2p": {"electrons_per_atom": 5.7, "centre_eV": -3.71, "lower_mark_eV": -4.9, "upper_mark_eV": -1.3}}, "states_at_the_fermi_level_per_eV_per_atom": 0.73, "mean_states_per_eV_per_atom_in_ranges_from_the_fermi_level": {"−1.5 to 0 eV": 0.83, "−0.3 to 0 eV": 1.01, "0 to 0.3 eV": 0.37, "0 to 1.5 eV": 0.075}, "shares_at_the_fermi_level_percent": {"Ag 4d": 43, "Br 4p": 32, "Cl 3p": 21, "F 2p": 3, "the rest": 1}, "states_at_the_fermi_level_per_eV_per_atom_of_its_element": {"Ag 4d": 0.7, "Br 4p": 1.05, "Cl 3p": 0.7, "F 2p": 0.17}}, "structure": {"cell": {"a": 12.686, "b": 3.88, "c": 9.179, "beta": 120.9}, "sites": [["Ag", "4i", 0.196, 0, 0.2949], ["Ag", "4i", 0.4116, 0, 0.0748], ["Br", "4i", 0.1942, 0, 0.7918], ["Cl", "4i", 0.4041, 0, 0.6289], ["F", "2a", 0, 0, 0]], "relaxed_in": "r²SCAN+rVV10", "starting_structure": "a calculated one from the Alexandria database"}, "ground_state": {"method": "r²SCAN+rVV10", "program": "our DFT code", "energy_above_hull_meV_per_atom": 13, "magnetic_order": "ferromagnetic", "kind_of_order_is_decided_in_this_method": false}, "repeats": [{"of": "the analysis of the shells", "report": ["Our own script projected VASP's r²SCAN+rVV10 states of our DFT code's structure on free atoms' orbitals, made orthogonal by Löwdin's method, so counts and shares are approximate.", "Filled states per atom, of the shells that this analysis covers, with their centre, and in brackets their mean energies around the 10% and the 90% mark: Ag 4d, 9.8 electrons at −2.56 eV (−4.33 to −1.12); Br 4p, 5.4 electrons at −3.00 eV (−4.77 to −0.51); Cl 3p, 5.5 electrons at −3.13 eV (−4.80 to −0.73); F 2p, 5.7 electrons at −3.71 eV (−4.85 to −1.35).", "Energies are from the Fermi level, and states are counted down to −12 eV. A shell may have gaps between its marks, and a little weight in a distant band can pull either one far out."]}, {"of": "the analysis of the Fermi level", "report": ["Our own script projected VASP's r²SCAN+rVV10 states of our DFT code's structure on free atoms' orbitals, made orthogonal by Löwdin's method, so counts and shares are approximate.", "States at the Fermi level, per eV and per atom of each element: Ag 4d 0.692, Br 4p 1.028, Cl 3p 0.687 and F 2p 0.162. So the states there are 43% Ag 4d, 32% Br 4p, 21% Cl 3p, 3% F 2p and 1% in other orbitals.", "All the states, of both spins, per eV and atom: 0.716 at the Fermi level. Below it they average 1.001 over 0.3 eV and 0.836 over 1.5 eV, and above it 0.370 and 0.074.", "Within 1.5 eV of the Fermi level, and averaged over about 0.1 eV, that density is highest (1.35) at the lower end of that range. It is lowest (0.000) at the upper end of that range."]}], "notes_on_the_results": {"notes": ["Within 1.5 eV of the Fermi level the density of states, per eV and atom and averaged over about 0.1 eV, is highest (1.35) at the lower end of that range. Within 1.5 eV of the Fermi level it is lowest (0.000) at +1.20 eV.", "The remaining notes are on the crystal's structure and ground state.", "The crystal's relaxation moved far from the starting structure.", "The magnetic order is undecided, since the lowest states are too close to rank with confidence."]}, "run_times": {"this_property": ["Our DFT code, r²SCAN+rVV10 single point with density of states (9 atoms, 10×10×10 k-mesh, 18×18×18 k-mesh for the density of states, spin-polarised): 16 min on 16 vCPUs (Intel Xeon)."]}}